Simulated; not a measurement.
{"formula": "MgNbB4", "space_group": "P6/mmm", "property": "optical response and colour of a metal", "method": {"name": "r²SCAN", "program": "dft", "known_error": "In our tests on 21 metals, its reflectance near 633 nm missed the measured one by 4 percentage points in the median, but by 19 to 28 in copper, TiN and AuAl₂, and in an earlier test by 38 in VN."}, "notes": ["The spectrum is that of independent particles, without local fields or spin–orbit coupling. The free electrons' damping isn't calculated, but taken as 0.1 eV. The transitions between bands are smeared by 0.1 eV, and their lifetimes, which would smooth peaks and dips, are left out.", "A reflectance is a flat surface's at normal incidence, and the colour is that of its mirror reflection in daylight. They and ε are means over polarisations. The film is free-standing and has that mean ε, and the sunlight is AM1.5G. The sphere is far smaller than the wavelength, and a value for a range is a mean over photon energy. The dip is the lowest clear local minimum from 390 to 750 nm, and its place is only rough.", "The lowest plasmon is taken as the first energy at which ε₁ rises through zero with an ε₂ under 2, or under 5 if that zero is sharp. The strongest peak of energy loss can lie far higher. Over 8 eV ε₁ often grazes zero, so the plasmon can be many eV wide, and another zero could have counted. Its energy hasn't been tested against measurement."], "structure": {"cell": {"a": 3.044, "c": 7.044}, "sites": [["Mg", "1a", 0, 0, 0], ["Nb", "1b", 0, 0, 0.5], ["B", "4h", "1/3", "2/3", 0.2562]], "relaxed_in": "r²SCAN", "starting_structure": "a calculated one, made by putting other elements into a structure from the Materials Project or the Crystallography Open Database and relaxing it with the learned potential PET-OMat"}, "values": {"unscreened_plasma_energy_of_free_electrons_eV": 5.5, "least_unscreened_plasma_energy_over_polarisations_eV": 4.75, "polarisation_of_plasmon_and_onset": "across c", "lowest_plasmon_eV": 21.83, "interband_onset_eV": 0.48, "reflectance_percent": {"450 nm": 41, "550 nm": 45, "633 nm": 52, "650 nm": 52}, "permittivity_at_633_nm": {"ε1": 0.64, "ε2": 19}, "dip_in_reflectance": {"wavelength_nm": 410, "reflectance_percent": 40}, "interband_ε2": {"0.5 eV": 1.0, "0.75 eV": 3.9, "1 eV": 12, "1.25 eV": 14, "1.5 eV": 15, "2 eV": 17, "3 eV": 11, "5 eV": 9.5}, "colour_CIELAB": {"L*": 74, "a*": 3, "b*": 6, "C*": 7}, "sunlight_absorbed_by_an_opaque_piece_percent": 49, "daylight_through_a_10_nm_film_percent": 31, "width_of_hyperbolic_range_eV": 0.0, "absorption_of_a_small_sphere_in_water_um2_per_um3": {"400 to 700 nm": 15, "700 to 1350 nm": 7.1}, "mean_interband_ε2_from_800_to_2500_nm": 9.6}, "ground_state": {"method": "r²SCAN", "program": "dft", "energy_above_hull_meV_per_atom": 11, "magnetic_order": "none"}, "notes_on_the_results": {"notes": ["The free electrons' plasma energy is 5.50 eV (5.8 across c and 4.7 along c). The plasmon is given for light polarised across c, where the crystal conducts best. That polarisation's ε₁ first rises through zero at 1.25 eV, but with an ε₂ of 20 that is too damped to count as a plasmon. The lowest zero that is sharp, or has little loss, is the plasmon at 21.83 eV.", "Up to 8 eV, the mean ε₂ of the transitions between bands has local peaks of 21 at 1.8 eV, 15 at 3.3 eV and 12 at 4.4 eV. For light polarised across c, the ε₂ of the transitions between bands first reaches 1 at 0.48 eV. A clear window, in which it stays under 1 just above the plasmon, is looked for only where the plasmon lies under 5 eV.", "At 633 nm, by axis, ε is −0.64 + 20i across c and 3.2 + 16i along c. Depending on the polarisation, it reflects 54% across c and 47% along c, a contrast of 8 points by the unrounded values.", "Between 0.5 and 5 eV, a small sphere of it in water absorbs with its most prominent peak at 3.92 eV, where its cross-section for each volume is 35 μm² per μm³ and ε is 1.5 + 8.6i for the polarisation that absorbs most. By 5 eV that cross-section has risen further, to 45. The sphere's plasmon needs ε₁ near −3.5 and a small ε₂.", "From 4.57 eV to 6.19 eV, ε₁ is negative for one polarisation and positive for another, and that is the widest of several such stretches. But to count as hyperbolic it has to be larger in size than ε₂ in both, and no such range is 0.05 eV wide. Within that stretch it comes nearest at 5.16 eV, where ε is −3.3 + 8.0i across c and 5.8 + 8.0i along c."]}, "run_times": {"this_property": ["r²SCAN single point with independent-particle optics (6 atoms, 1,176 k-points, 44 bands, k·p interpolation between the k-points): 27 s on 4 vCPUs (AMD EPYC)."]}}